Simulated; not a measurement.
{"series": "A molecule breaks one of a surface atom's bonds (the etchant: HF; the proton's relay: none; the surface: Si(100)-(2×1), with one H on each dimer atom; the site: 1; the atom's end groups at first: F; the kind of bond: one to the solid; the earlier steps' gas: HF)", "what_changes": "the number of earlier steps on that atom, and where an atom has unlike bonds the one that breaks", "about": "These values are gathered from the members' own records, and the series may have further members that aren't given here. A pair of members is compared in the methods that have both. The methods disagree on it if two put it in opposite orders, each by more than any stated margin, and it's otherwise too close to tell if one is within that margin. Signs are counted likewise. A percentage is null where the mean size is within the margin. Agreement between methods doesn't show that they're right.", "quantities": [{"quantity": "the barrier from the lowest earlier minimum on the surface to the saddle, in eV", "methods_and_checks": ["Plane-wave PAW DFT on slabs in the DFT code, with no zero-point terms. A learned potential proposed the structures, r²SCAN+rVV10 converged them, and any other method is a single point on those. Where 17 saddles from the same search were set against experiments, mostly for small molecules on silicon and metals, r²SCAN+rVV10's energy from the gas was off by 0.38 eV on average (70% of their mean size), and too low in 16. Against seven measured activation energies of eliminations from silanes, halodisilanes and germanes in the gas, r²SCAN+rVV10 with zero-point terms was off by 0.18 eV on average (8%), and missed our mark on the changes between like reactions (0.28 eV off, or about 100% of their mean size). On those molecules ωB97M-V (7%) and CCSD(T) (5%) met our marks. The highest step of one atom's removal didn't predict the measured activation energies of eight whole etches of Si and SiO₂, and missed our mark. Three of those, all by halogens or their atoms, had a stage for which no path to a stable product was found, and the other five were off by 0.8 eV on average (about 80%). RPBE has no dispersion term, so can put a state that dispersion binds, as it does a large adsorbed molecule, far too high. The methods' agreement is therefore also counted without it. A value “on a cluster” is a hybrid's on the slab, corrected to the named method on a cluster that is cut from it, and so isn't independent of that hybrid's."], "members": [{"member": "0, (*Si)₂(*SiH)SiF, bond to *Si (a back bond)", "note": "Its own record lists a doubt.", "r²SCAN+rVV10": 1.56, "CCSD(T) on a cluster": 1.91, "HSE06-D3(BJ)": 1.72, "rev-vdW-DF2": 1.51, "RPBE": 1.59, "ωB97M-V": 1.79}, {"member": "0, (*Si)₂(*SiH)SiF, bond to *SiH (a dimer bond)", "note": "Its own record lists a doubt.", "r²SCAN+rVV10": 1.46, "CCSD(T) on a cluster": 1.74, "HSE06-D3(BJ)": 1.55, "rev-vdW-DF2": 1.4, "RPBE": 1.48, "ωB97M-V": 1.61}, {"member": "1, (*Si)₂SiF₂, bond to *Si (a back bond)", "note": "Its own record lists a doubt.", "r²SCAN+rVV10": 1.44, "CCSD(T) on a cluster": 1.87, "HSE06-D3(BJ)": 1.65, "rev-vdW-DF2": 1.45, "RPBE": 1.53, "ωB97M-V": 1.73}, {"member": "2, (*Si)SiF₃, bond to *Si (a back bond)", "note": "Its own record lists a doubt. Earlier steps left its group in a pit, and the value includes the relief of any strain there.", "r²SCAN+rVV10": 1.45, "CCSD(T) on a cluster": 1.81, "HSE06-D3(BJ)": 1.63, "rev-vdW-DF2": 1.45, "RPBE": 1.54, "ωB97M-V": 1.7}], "agreement": {"margin": 0.03, "all methods but CCSD(T) on a cluster and RPBE": {"on_each_member's_sign": {"agree": 4, "disagree": 0}, "on_each_pair's_order": {"agree": 3, "disagree": 0, "too_close_to_tell": 3}}, "all methods": {"on_each_member's_sign": {"agree": 4, "disagree": 0}, "on_each_pair's_order": {"agree": 3, "disagree": 0, "too_close_to_tell": 3}}, "HSE06-D3(BJ) against r²SCAN+rVV10": {"on_each_member's_sign": {"agree": 4, "disagree": 0}, "on_each_pair's_order": {"agree": 3, "disagree": 0, "too_close_to_tell": 3}, "mean_difference": 0.16, "mean_absolute_difference_as_percent_of_the_mean_size": 10.8, "mean_absolute_difference_in_changes_between_members_as_percent_of_their_mean_size": 102.7}, "rev-vdW-DF2 against r²SCAN+rVV10": {"on_each_member's_sign": {"agree": 4, "disagree": 0}, "on_each_pair's_order": {"agree": 3, "disagree": 0, "too_close_to_tell": 3}, "mean_difference": -0.025, "mean_absolute_difference_as_percent_of_the_mean_size": 2.0, "mean_absolute_difference_in_changes_between_members_as_percent_of_their_mean_size": 70.3}, "ωB97M-V against r²SCAN+rVV10": {"on_each_member's_sign": {"agree": 4, "disagree": 0}, "on_each_pair's_order": {"agree": 3, "disagree": 0, "too_close_to_tell": 3}, "mean_difference": 0.23, "mean_absolute_difference_as_percent_of_the_mean_size": 15.6, "mean_absolute_difference_in_changes_between_members_as_percent_of_their_mean_size": 118.9}, "CCSD(T) on a cluster against r²SCAN+rVV10": {"on_each_member's_sign": {"agree": 4, "disagree": 0}, "on_each_pair's_order": {"agree": 3, "disagree": 0, "too_close_to_tell": 3}, "mean_difference": 0.355, "mean_absolute_difference_as_percent_of_the_mean_size": 24.0, "mean_absolute_difference_in_changes_between_members_as_percent_of_their_mean_size": 124.3}, "RPBE against r²SCAN+rVV10": {"on_each_member's_sign": {"agree": 4, "disagree": 0}, "on_each_pair's_order": {"agree": 3, "disagree": 0, "too_close_to_tell": 3}, "mean_difference": 0.0575, "mean_absolute_difference_as_percent_of_the_mean_size": 3.9, "mean_absolute_difference_in_changes_between_members_as_percent_of_their_mean_size": 73.0}}}, {"quantity": "the largest rise on the whole way from the reactants to the products, any desorption included, in eV", "methods_and_checks": ["Plane-wave PAW DFT on slabs in the DFT code, with no zero-point terms. A learned potential proposed the structures, r²SCAN+rVV10 converged them, and any other method is a single point on those. Where 17 saddles from the same search were set against experiments, mostly for small molecules on silicon and metals, r²SCAN+rVV10's energy from the gas was off by 0.38 eV on average (70% of their mean size), and too low in 16. Against seven measured activation energies of eliminations from silanes, halodisilanes and germanes in the gas, r²SCAN+rVV10 with zero-point terms was off by 0.18 eV on average (8%), and missed our mark on the changes between like reactions (0.28 eV off, or about 100% of their mean size). On those molecules ωB97M-V (7%) and CCSD(T) (5%) met our marks. The highest step of one atom's removal didn't predict the measured activation energies of eight whole etches of Si and SiO₂, and missed our mark. Three of those, all by halogens or their atoms, had a stage for which no path to a stable product was found, and the other five were off by 0.8 eV on average (about 80%). RPBE has no dispersion term, so can put a state that dispersion binds, as it does a large adsorbed molecule, far too high. The methods' agreement is therefore also counted without it. A value “on a cluster” is a hybrid's on the slab, corrected to the named method on a cluster that is cut from it, and so isn't independent of that hybrid's."], "members": [{"member": "0, (*Si)₂(*SiH)SiF, bond to *Si (a back bond)", "note": "Its own record lists a doubt.", "r²SCAN+rVV10": 1.56, "CCSD(T) on a cluster": 1.91, "HSE06-D3(BJ)": 1.72, "rev-vdW-DF2": 1.51, "RPBE": 1.59, "ωB97M-V": 1.79}, {"member": "0, (*Si)₂(*SiH)SiF, bond to *SiH (a dimer bond)", "note": "Its own record lists a doubt.", "r²SCAN+rVV10": 1.46, "CCSD(T) on a cluster": 1.74, "HSE06-D3(BJ)": 1.55, "rev-vdW-DF2": 1.4, "RPBE": 1.48, "ωB97M-V": 1.61}, {"member": "1, (*Si)₂SiF₂, bond to *Si (a back bond)", "note": "Its own record lists a doubt.", "r²SCAN+rVV10": 1.44, "CCSD(T) on a cluster": 1.87, "HSE06-D3(BJ)": 1.65, "rev-vdW-DF2": 1.45, "RPBE": 1.53, "ωB97M-V": 1.73}, {"member": "2, (*Si)SiF₃, bond to *Si (a back bond)", "note": "Its own record lists a doubt. Earlier steps left its group in a pit, and the value includes the relief of any strain there.", "r²SCAN+rVV10": 1.45, "CCSD(T) on a cluster": 1.81, "HSE06-D3(BJ)": 1.63, "rev-vdW-DF2": 1.45, "RPBE": 1.61, "ωB97M-V": 1.7}], "agreement": {"margin": 0.03, "all methods but CCSD(T) on a cluster and RPBE": {"on_each_member's_sign": {"agree": 4, "disagree": 0}, "on_each_pair's_order": {"agree": 3, "disagree": 0, "too_close_to_tell": 3}}, "all methods": {"on_each_member's_sign": {"agree": 4, "disagree": 0}, "on_each_pair's_order": {"agree": 2, "disagree": 1, "too_close_to_tell": 3}}, "HSE06-D3(BJ) against r²SCAN+rVV10": {"on_each_member's_sign": {"agree": 4, "disagree": 0}, "on_each_pair's_order": {"agree": 3, "disagree": 0, "too_close_to_tell": 3}, "mean_difference": 0.16, "mean_absolute_difference_as_percent_of_the_mean_size": 10.8, "mean_absolute_difference_in_changes_between_members_as_percent_of_their_mean_size": 102.7}, "rev-vdW-DF2 against r²SCAN+rVV10": {"on_each_member's_sign": {"agree": 4, "disagree": 0}, "on_each_pair's_order": {"agree": 3, "disagree": 0, "too_close_to_tell": 3}, "mean_difference": -0.025, "mean_absolute_difference_as_percent_of_the_mean_size": 2.0, "mean_absolute_difference_in_changes_between_members_as_percent_of_their_mean_size": 70.3}, "ωB97M-V against r²SCAN+rVV10": {"on_each_member's_sign": {"agree": 4, "disagree": 0}, "on_each_pair's_order": {"agree": 3, "disagree": 0, "too_close_to_tell": 3}, "mean_difference": 0.23, "mean_absolute_difference_as_percent_of_the_mean_size": 15.6, "mean_absolute_difference_in_changes_between_members_as_percent_of_their_mean_size": 118.9}, "CCSD(T) on a cluster against r²SCAN+rVV10": {"on_each_member's_sign": {"agree": 4, "disagree": 0}, "on_each_pair's_order": {"agree": 3, "disagree": 0, "too_close_to_tell": 3}, "mean_difference": 0.355, "mean_absolute_difference_as_percent_of_the_mean_size": 24.0, "mean_absolute_difference_in_changes_between_members_as_percent_of_their_mean_size": 124.3}, "RPBE against r²SCAN+rVV10": {"on_each_member's_sign": {"agree": 4, "disagree": 0}, "on_each_pair's_order": {"agree": 2, "disagree": 0, "too_close_to_tell": 4}, "mean_difference": 0.075, "mean_absolute_difference_as_percent_of_the_mean_size": 5.1, "mean_absolute_difference_in_changes_between_members_as_percent_of_their_mean_size": 129.7}}}, {"quantity": "the saddle's energy from the gas, in eV", "methods_and_checks": ["Plane-wave PAW DFT on slabs in the DFT code, with no zero-point terms. A learned potential proposed the structures, r²SCAN+rVV10 converged them, and any other method is a single point on those. Where 17 saddles from the same search were set against experiments, mostly for small molecules on silicon and metals, r²SCAN+rVV10's energy from the gas was off by 0.38 eV on average (70% of their mean size), and too low in 16. Against seven measured activation energies of eliminations from silanes, halodisilanes and germanes in the gas, r²SCAN+rVV10 with zero-point terms was off by 0.18 eV on average (8%), and missed our mark on the changes between like reactions (0.28 eV off, or about 100% of their mean size). On those molecules ωB97M-V (7%) and CCSD(T) (5%) met our marks. The highest step of one atom's removal didn't predict the measured activation energies of eight whole etches of Si and SiO₂, and missed our mark. Three of those, all by halogens or their atoms, had a stage for which no path to a stable product was found, and the other five were off by 0.8 eV on average (about 80%). RPBE has no dispersion term, so can put a state that dispersion binds, as it does a large adsorbed molecule, far too high. The methods' agreement is therefore also counted without it. A value “on a cluster” is a hybrid's on the slab, corrected to the named method on a cluster that is cut from it, and so isn't independent of that hybrid's."], "members": [{"member": "0, (*Si)₂(*SiH)SiF, bond to *Si (a back bond)", "note": "Its own record lists a doubt.", "r²SCAN+rVV10": 1.17, "CCSD(T) on a cluster": 1.57, "HSE06-D3(BJ)": 1.39, "rev-vdW-DF2": 1.17, "RPBE": 1.53, "ωB97M-V": 1.41}, {"member": "0, (*Si)₂(*SiH)SiF, bond to *SiH (a dimer bond)", "note": "Its own record lists a doubt.", "r²SCAN+rVV10": 1.08, "CCSD(T) on a cluster": 1.39, "HSE06-D3(BJ)": 1.22, "rev-vdW-DF2": 1.06, "RPBE": 1.42, "ωB97M-V": 1.23}, {"member": "1, (*Si)₂SiF₂, bond to *Si (a back bond)", "note": "Its own record lists a doubt.", "r²SCAN+rVV10": 1.14, "CCSD(T) on a cluster": 1.6, "HSE06-D3(BJ)": 1.4, "rev-vdW-DF2": 1.2, "RPBE": 1.55, "ωB97M-V": 1.45}, {"member": "2, (*Si)SiF₃, bond to *Si (a back bond)", "note": "Its own record lists a doubt. Earlier steps left its group in a pit, and the value includes the relief of any strain there.", "r²SCAN+rVV10": 1.18, "CCSD(T) on a cluster": 1.58, "HSE06-D3(BJ)": 1.43, "rev-vdW-DF2": 1.24, "RPBE": 1.61, "ωB97M-V": 1.43}], "agreement": {"margin": 0.03, "all methods but CCSD(T) on a cluster and RPBE": {"on_each_member's_sign": {"agree": 4, "disagree": 0}, "on_each_pair's_order": {"agree": 3, "disagree": 0, "too_close_to_tell": 3}}, "all methods": {"on_each_member's_sign": {"agree": 4, "disagree": 0}, "on_each_pair's_order": {"agree": 3, "disagree": 0, "too_close_to_tell": 3}}, "HSE06-D3(BJ) against r²SCAN+rVV10": {"on_each_member's_sign": {"agree": 4, "disagree": 0}, "on_each_pair's_order": {"agree": 3, "disagree": 0, "too_close_to_tell": 3}, "mean_difference": 0.217, "mean_absolute_difference_as_percent_of_the_mean_size": 19.0, "mean_absolute_difference_in_changes_between_members_as_percent_of_their_mean_size": 118.2}, "rev-vdW-DF2 against r²SCAN+rVV10": {"on_each_member's_sign": {"agree": 4, "disagree": 0}, "on_each_pair's_order": {"agree": 4, "disagree": 0, "too_close_to_tell": 2}, "mean_difference": 0.025, "mean_absolute_difference_as_percent_of_the_mean_size": 3.1, "mean_absolute_difference_in_changes_between_members_as_percent_of_their_mean_size": 90.9}, "ωB97M-V against r²SCAN+rVV10": {"on_each_member's_sign": {"agree": 4, "disagree": 0}, "on_each_pair's_order": {"agree": 3, "disagree": 0, "too_close_to_tell": 3}, "mean_difference": 0.237, "mean_absolute_difference_as_percent_of_the_mean_size": 20.8, "mean_absolute_difference_in_changes_between_members_as_percent_of_their_mean_size": 148.5}, "CCSD(T) on a cluster against r²SCAN+rVV10": {"on_each_member's_sign": {"agree": 4, "disagree": 0}, "on_each_pair's_order": {"agree": 3, "disagree": 0, "too_close_to_tell": 3}, "mean_difference": 0.393, "mean_absolute_difference_as_percent_of_the_mean_size": 34.4, "mean_absolute_difference_in_changes_between_members_as_percent_of_their_mean_size": 136.4}, "RPBE against r²SCAN+rVV10": {"on_each_member's_sign": {"agree": 4, "disagree": 0}, "on_each_pair's_order": {"agree": 4, "disagree": 0, "too_close_to_tell": 2}, "mean_difference": 0.385, "mean_absolute_difference_as_percent_of_the_mean_size": 33.7, "mean_absolute_difference_in_changes_between_members_as_percent_of_their_mean_size": 97.0}}}, {"quantity": "the adsorption energy, in eV", "methods_and_checks": ["Plane-wave PAW DFT on slabs in the DFT code, with no zero-point terms. A learned potential proposed the structures, r²SCAN+rVV10 converged them, and any other method is a single point on those. Where 17 saddles from the same search were set against experiments, mostly for small molecules on silicon and metals, r²SCAN+rVV10's energy from the gas was off by 0.38 eV on average (70% of their mean size), and too low in 16. Against seven measured activation energies of eliminations from silanes, halodisilanes and germanes in the gas, r²SCAN+rVV10 with zero-point terms was off by 0.18 eV on average (8%), and missed our mark on the changes between like reactions (0.28 eV off, or about 100% of their mean size). On those molecules ωB97M-V (7%) and CCSD(T) (5%) met our marks. The highest step of one atom's removal didn't predict the measured activation energies of eight whole etches of Si and SiO₂, and missed our mark. Three of those, all by halogens or their atoms, had a stage for which no path to a stable product was found, and the other five were off by 0.8 eV on average (about 80%). RPBE has no dispersion term, so can put a state that dispersion binds, as it does a large adsorbed molecule, far too high. The methods' agreement is therefore also counted without it. A value “on a cluster” is a hybrid's on the slab, corrected to the named method on a cluster that is cut from it, and so isn't independent of that hybrid's."], "members": [{"member": "0, (*Si)₂(*SiH)SiF, bond to *Si (a back bond)", "note": "Its own record lists a doubt.", "r²SCAN+rVV10": -0.39, "CCSD(T) on a cluster": -0.34, "HSE06-D3(BJ)": -0.33, "rev-vdW-DF2": -0.34, "RPBE": -0.07, "ωB97M-V": -0.38}, {"member": "0, (*Si)₂(*SiH)SiF, bond to *SiH (a dimer bond)", "note": "Its own record lists a doubt.", "r²SCAN+rVV10": -0.39, "CCSD(T) on a cluster": -0.35, "HSE06-D3(BJ)": -0.33, "rev-vdW-DF2": -0.34, "RPBE": -0.07, "ωB97M-V": -0.38}, {"member": "1, (*Si)₂SiF₂, bond to *Si (a back bond)", "note": "Its own record lists a doubt.", "r²SCAN+rVV10": -0.3, "CCSD(T) on a cluster": -0.26, "HSE06-D3(BJ)": -0.25, "rev-vdW-DF2": -0.25, "RPBE": 0.02, "ωB97M-V": -0.28}, {"member": "2, (*Si)SiF₃, bond to *Si (a back bond)", "note": "Its own record lists a doubt. Earlier steps left its group in a pit, and the value includes the relief of any strain there.", "r²SCAN+rVV10": -0.28, "CCSD(T) on a cluster": -0.24, "HSE06-D3(BJ)": -0.21, "rev-vdW-DF2": -0.21, "RPBE": 0.07, "ωB97M-V": -0.26}], "agreement": {"margin": 0.03, "all methods but CCSD(T) on a cluster and RPBE": {"on_each_member's_sign": {"agree": 4, "disagree": 0}, "on_each_pair's_order": {"agree": 4, "disagree": 0, "too_close_to_tell": 2}}, "all methods": {"on_each_member's_sign": {"agree": 2, "disagree": 1, "too_close_to_tell": 1}, "on_each_pair's_order": {"agree": 4, "disagree": 0, "too_close_to_tell": 2}}, "HSE06-D3(BJ) against r²SCAN+rVV10": {"on_each_member's_sign": {"agree": 4, "disagree": 0}, "on_each_pair's_order": {"agree": 4, "disagree": 0, "too_close_to_tell": 2}, "mean_difference": 0.06, "mean_absolute_difference_as_percent_of_the_mean_size": 17.6, "mean_absolute_difference_in_changes_between_members_as_percent_of_their_mean_size": 14.3}, "rev-vdW-DF2 against r²SCAN+rVV10": {"on_each_member's_sign": {"agree": 4, "disagree": 0}, "on_each_pair's_order": {"agree": 4, "disagree": 0, "too_close_to_tell": 2}, "mean_difference": 0.055, "mean_absolute_difference_as_percent_of_the_mean_size": 16.2, "mean_absolute_difference_in_changes_between_members_as_percent_of_their_mean_size": 14.3}, "ωB97M-V against r²SCAN+rVV10": {"on_each_member's_sign": {"agree": 4, "disagree": 0}, "on_each_pair's_order": {"agree": 4, "disagree": 0, "too_close_to_tell": 2}, "mean_difference": 0.015, "mean_absolute_difference_as_percent_of_the_mean_size": 4.4, "mean_absolute_difference_in_changes_between_members_as_percent_of_their_mean_size": 9.5}, "CCSD(T) on a cluster against r²SCAN+rVV10": {"on_each_member's_sign": {"agree": 4, "disagree": 0}, "on_each_pair's_order": {"agree": 4, "disagree": 0, "too_close_to_tell": 2}, "mean_difference": 0.0425, "mean_absolute_difference_as_percent_of_the_mean_size": 12.5, "mean_absolute_difference_in_changes_between_members_as_percent_of_their_mean_size": 7.1}, "RPBE against r²SCAN+rVV10": {"on_each_member's_sign": {"agree": 2, "disagree": 1, "too_close_to_tell": 1}, "on_each_pair's_order": {"agree": 4, "disagree": 0, "too_close_to_tell": 2}, "mean_difference": 0.328, "mean_absolute_difference_as_percent_of_the_mean_size": 96.3, "mean_absolute_difference_in_changes_between_members_as_percent_of_their_mean_size": 21.4}}}, {"quantity": "the reaction energy, in eV", "methods_and_checks": ["Plane-wave PAW DFT on slabs in the DFT code, with no zero-point terms. A learned potential proposed the structures, r²SCAN+rVV10 converged them, and any other method is a single point on those. Where 17 saddles from the same search were set against experiments, mostly for small molecules on silicon and metals, r²SCAN+rVV10's energy from the gas was off by 0.38 eV on average (70% of their mean size), and too low in 16. Against seven measured activation energies of eliminations from silanes, halodisilanes and germanes in the gas, r²SCAN+rVV10 with zero-point terms was off by 0.18 eV on average (8%), and missed our mark on the changes between like reactions (0.28 eV off, or about 100% of their mean size). On those molecules ωB97M-V (7%) and CCSD(T) (5%) met our marks. The highest step of one atom's removal didn't predict the measured activation energies of eight whole etches of Si and SiO₂, and missed our mark. Three of those, all by halogens or their atoms, had a stage for which no path to a stable product was found, and the other five were off by 0.8 eV on average (about 80%). RPBE has no dispersion term, so can put a state that dispersion binds, as it does a large adsorbed molecule, far too high. The methods' agreement is therefore also counted without it. A value “on a cluster” is a hybrid's on the slab, corrected to the named method on a cluster that is cut from it, and so isn't independent of that hybrid's."], "members": [{"member": "0, (*Si)₂(*SiH)SiF, bond to *Si (a back bond)", "note": "Its own record lists a doubt.", "r²SCAN+rVV10": -0.87, "CCSD(T) on a cluster": -0.79, "HSE06-D3(BJ)": -0.64, "rev-vdW-DF2": -0.74, "RPBE": -0.33, "ωB97M-V": -0.89}, {"member": "0, (*Si)₂(*SiH)SiF, bond to *SiH (a dimer bond)", "note": "Its own record lists a doubt.", "r²SCAN+rVV10": -1.59, "CCSD(T) on a cluster": -1.57, "HSE06-D3(BJ)": -1.38, "rev-vdW-DF2": -1.43, "RPBE": -0.97, "ωB97M-V": -1.64}, {"member": "1, (*Si)₂SiF₂, bond to *Si (a back bond)", "note": "Its own record lists a doubt.", "r²SCAN+rVV10": -1.29, "CCSD(T) on a cluster": -1.27, "HSE06-D3(BJ)": -1.06, "rev-vdW-DF2": -1.11, "RPBE": -0.74, "ωB97M-V": -1.32}, {"member": "2, (*Si)SiF₃, bond to *Si (a back bond)", "note": "Its own record lists a doubt. Earlier steps left its group in a pit, and the value includes the relief of any strain there.", "r²SCAN+rVV10": -1.5, "CCSD(T) on a cluster": -1.54, "HSE06-D3(BJ)": -1.29, "rev-vdW-DF2": -1.37, "RPBE": -1.81, "ωB97M-V": -1.46}], "agreement": {"margin": 0.03, "all methods but CCSD(T) on a cluster and RPBE": {"on_each_member's_sign": {"agree": 4, "disagree": 0}, "on_each_pair's_order": {"agree": 6, "disagree": 0}}, "all methods": {"on_each_member's_sign": {"agree": 4, "disagree": 0}, "on_each_pair's_order": {"agree": 5, "disagree": 1}}, "HSE06-D3(BJ) against r²SCAN+rVV10": {"on_each_member's_sign": {"agree": 4, "disagree": 0}, "on_each_pair's_order": {"agree": 6, "disagree": 0}, "mean_difference": 0.22, "mean_absolute_difference_as_percent_of_the_mean_size": 16.8, "mean_absolute_difference_in_changes_between_members_as_percent_of_their_mean_size": 3.4}, "rev-vdW-DF2 against r²SCAN+rVV10": {"on_each_member's_sign": {"agree": 4, "disagree": 0}, "on_each_pair's_order": {"agree": 6, "disagree": 0}, "mean_difference": 0.15, "mean_absolute_difference_as_percent_of_the_mean_size": 11.4, "mean_absolute_difference_in_changes_between_members_as_percent_of_their_mean_size": 7.6}, "ωB97M-V against r²SCAN+rVV10": {"on_each_member's_sign": {"agree": 4, "disagree": 0}, "on_each_pair's_order": {"agree": 6, "disagree": 0}, "mean_difference": -0.015, "mean_absolute_difference_as_percent_of_the_mean_size": 2.7, "mean_absolute_difference_in_changes_between_members_as_percent_of_their_mean_size": 11.8}, "CCSD(T) on a cluster against r²SCAN+rVV10": {"on_each_member's_sign": {"agree": 4, "disagree": 0}, "on_each_pair's_order": {"agree": 5, "disagree": 0, "too_close_to_tell": 1}, "mean_difference": 0.02, "mean_absolute_difference_as_percent_of_the_mean_size": 3.0, "mean_absolute_difference_in_changes_between_members_as_percent_of_their_mean_size": 15.2}, "RPBE against r²SCAN+rVV10": {"on_each_member's_sign": {"agree": 4, "disagree": 0}, "on_each_pair's_order": {"agree": 5, "disagree": 1}, "mean_difference": 0.35, "mean_absolute_difference_as_percent_of_the_mean_size": 38.5, "mean_absolute_difference_in_changes_between_members_as_percent_of_their_mean_size": 118.1}}}]}